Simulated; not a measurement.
{"formula": "MgHfV2O6", "space_group": "P1", "property": "magnetic ground state among collinear orders", "method": {"name": "r²SCAN+U (U = 1 eV on V)", "program": "dft", "known_error": "On oxides and halides with a U in our tests, it told rightly whether a magnet has a net moment or is an antiferromagnet in 158 of 184, missed measured ordered moments by 0.3 μB on average, and gave an order to 10 of 11 that really have none. Its competing phases and elements may have used one too. Put on one zero, their energies agreed within 0.13 meV per atom in nine of ten, but about one magnetic run in fifty ended in another state."}, "notes": ["The moments are spins alone, and a site's is that within a sphere whose radius is about 0.4 of its atom's shortest bond.", "A label such as V2 counts that element's sites, in the structure's order.", "The values with spin–orbit coupling rest on a further run, with no atom moved and the spins started along c. All the others leave it out.", "In our tests on oxides, the gap in r²SCAN with a U missed measured ones by 0.5 eV on average, and was about as often too wide as too narrow.", "With a U, an order of the d orbitals can distort a crystal far more than it really does."], "caution": "Some of these results are doubtful; see the notes after them.", "values": {"magnetic_order": "antiferromagnetic", "kind_of_order_is_decided_in_this_method": true, "net_moment_μB_per_formula_unit": 0.0, "site_moments_μB": {"V2": [1.52, -1.52], "V1": [1.48, -1.48]}, "with_spin_orbit": {"sizes_of_spin_moments_μB": {"V": 1.5}}, "without_it_on_the_same_k_points": {"sizes_of_spin_moments_μB": {"V": 1.5}}, "list_of_orders": [{"order": "parallel spins", "energy_meV_per_magnetic_atom": 0}, {"order": "spins opposed in 1/3 of the V–V pairs at 3.76 Å, 1/3 at 3.80 Å and 1/3 at 5.53 Å", "energy_meV_per_magnetic_atom": 3.9}, {"order": "spins opposed in 1/3 of the V–V pairs at 3.76 Å, 1/3 at 3.80 Å and 2/3 at 5.53 Å", "energy_meV_per_magnetic_atom": 4.2}, {"order": "spins opposed in 1/3 of the V–V pairs at 3.76 Å, 2/3 at 3.80 Å and 1/3 at 5.53 Å", "energy_meV_per_magnetic_atom": 7.1}, {"order": "the ground state's order (spins opposed in 2/3 of the V–V pairs at 3.76 Å, 1/3 at 3.80 Å and 1/3 at 5.53 Å)", "energy_meV_per_magnetic_atom": 7.1}, {"order": "spins opposed in all of the V–V pairs at 3.76 Å, none at 3.80 Å and all at 5.53 Å", "energy_meV_per_magnetic_atom": 10.8}]}, "structure": {"cell": {"a": 5.138, "b": 5.165, "c": 5.505, "alpha": 91.07, "beta": 117.34, "gamma": 119.18}, "sites": [["Mg", "1a", 0, 0, 0], ["Hf", "1a", 0.0029, 0.501, 0.502], ["V", "1a", 0.584, 0.7991, 0.3756], ["V", "1a", 0.588, 0.2972, 0.8835], ["O", "1a", 0.0797, 0.4077, 0.1697], ["O", "1a", 0.1021, 0.1965, 0.6793], ["O", "1a", 0.4861, 0.9104, 0.6745], ["O", "1a", 0.4913, 0.0842, 0.185], ["O", "1a", 0.7654, 0.5913, 0.6681], ["O", "1a", 0.7646, 0.6843, 0.176]], "relaxed_in": "r²SCAN+U (U = 1 eV on V)", "starting_structure": "a calculated one from the Alexandria database"}, "ground_state": {"method": "r²SCAN+U", "program": "dft", "energy_above_hull_meV_per_atom": 71}, "notes_on_the_results": {"notes": ["By their coarse meshes of k-points, the list's energies can be several meV off.", "The crystal's relaxation began in space group R3 with 10 atoms in the primitive cell, and didn't keep that symmetry.", "Spins are opposed in all of the V1–V2 pairs at 3.73 Å and in none at 3.75 Å. The spins form (1 0 −1) layers 2.1 Å apart, two up and two down.", "This is the lowest state found from ten collinear starts. The list's distances and energies, per V, are from rougher runs with fewer k-points, on the structure relaxed from parallel spins. With the two compared states relaxed and with the full k-points, this state lies 10.4 meV per V below parallel spins. The list leaves out further states, from +10.3 up.", "This order ends lower than in the list, after a relaxation that strains the crystal by up to 1.3% and shifts atoms by up to 0.05 Å.", "The electrons with a U may settle in several states, and this is the lowest that a search found in this cell. The orbitals with a U have less symmetry than the starting structure, and the atoms were free to follow."]}}